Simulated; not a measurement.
{"formula": "CsRhTe2", "space_group": "R-3m", "property": "band gap", "method": {"name": "HSE06, without phonons or spin–orbit coupling, but for the values that name the coupling", "program": "dft", "known_error": "In our tests on 13 compounds of Ru, Rh or Os without moments, to which it gave under 2.3 eV, HSE06's gap was always wider than the measured one, by 0.35 eV on average."}, "notes": ["HSE06's band edges were sought on its k-mesh, at points where the ground state's bands lie at or near their edges, and where its own levels pointed to a narrower gap. So a place that symmetry doesn't fix is usually taken from those bands, and is only rough.", "The change that spin–orbit coupling makes to the gap is from HSE06 made self-consistent with it.", "Coordinates of k are in the reciprocal axes of the conventional cell."], "structure": {"cell": {"a": 4.137, "c": 24.6}, "sites": [["Cs", "3a", 0, 0, 0], ["Rh", "3b", 0, 0, 0.5], ["Te", "6c", 0, 0, 0.2182]], "relaxed_in": "r²SCAN+rVV10", "starting_structure": "a calculated one from the Alexandria database"}, "values": {"band_gap_eV": 1.16, "gap_type": "indirect", "valence_top_at": "near k = (0.14, 0, 0.25)", "conduction_bottom_at": "near k = (0.24, 0, 0.75)", "least_direct_gap_eV": 1.21, "least_direct_gap_at": "near k = (0.23, 0, 0.75)", "band_gap_with_spin_orbit_eV": 0.85, "least_direct_gap_with_spin_orbit_eV": 1.12}, "ground_state": {"method": "r²SCAN+rVV10", "program": "dft", "energy_above_hull_meV_per_atom": 39, "band_gap_eV": 0.83, "band_gap_with_spin_orbit_eV": 0.59, "magnetic_order": "none"}, "notes_on_the_results": {"notes": ["At their nearest, the two edges' k-points lie 0.21 Å⁻¹ apart."]}, "run_times": {"this_property": ["HSE06 single point with band energies, 2 runs (4 atoms): 8 s (32 k-points, bands at 3 k-points) and 24 s (196 k-points, bands at 5 k-points) on 16 vCPUs (Intel Xeon).", "HSE06+SOC single point with band energies (4 atoms, 32 k-points, bands at 3 k-points): 84 s on 16 vCPUs (Intel Xeon).", "Together these used 31 vCPU-minutes."]}}